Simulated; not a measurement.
{"material": "amorphous In₈₁Zn₁₉ oxide", "family": "amorphous oxide semiconductors", "design": {"base": "In", "second": "Zn", "second_percent": 19, "third": null, "third_percent": 0, "fourth": null, "fourth_percent": 0}, "nominal_atomic_percent": {"In": 33.68, "O": 58.42, "Zn": 7.9}, "method": "One cell of this glass, which learned potentials quenched from the melt and DFT then relaxed. One cell's values scatter about the glass's. Springs kept the hot anions from pairing. So fast a quench leaves more disorder than a real glass has, and the composition may really crystallise or unmix. VASP then calculated the cells in r²SCAN+rVV10 at one k-point, without spin. A cell counts as relaxed if no force is over 0.15 eV/Å. A learned potential proposes how the ions follow a strain or a field, and directions in which it slides are pinned. That can leave one cell's modulus a fifth too high. The moduli are Voigt's averages, an upper bound. Neighbours are counted within 1.32 times the cation's usual distance to its three nearest anions, and their means are over the cations. The mean bond length averages each kind of bond's median. The formation energy is from the elements' crystals and molecules, whose runs had their own cutoff and k-meshes, with no correction. The electrons' responses are plain r²SCAN's. The spectrum is of independent electrons on a finer mesh, with the empty bands raised by HSE06's shift. Tauc's line is fitted where α is 30,000 to 200,000 per cm, and no gap is given where it ends well below the cells' lowest transitions. The index is at 633 nm, from ε∞ in a finite field, with that spectrum's dispersion.", "check_against_measurements": {"summary": "Against measurements on dense films and bulk glasses of oxides and oxynitrides, this method's mean error, and its root-mean-square error in a change, were: density 1% low and 5% (45 cases); Young's modulus 18% low and 21% (29 cases); index 1% high and 3% (34 cases); dielectric constant κ 3% low and 37% (76 cases); Tauc gap 13% low and 23% (31 cases, and 1 with no value). Over amorphous materials of all sorts, they were 1% high and 2% for 50 bond lengths, and 1% high and 13% for 53 coordination numbers. No formation energy or thermal conductivity was compared.", "properties": {"density": {"bar": "met", "least_change_taken_as_resolved": "12%"}, "Young's modulus": {"bar": "missed, with an error in a change of 21% (23% among films), against a bar of 11% and 64% for predicting no change", "least_change_taken_as_resolved": "26%"}, "refractive index": {"bar": "missed, with an error in a change of 4.1% among films, against a bar of 3.5% and 19% for predicting no change", "least_change_taken_as_resolved": "7%"}, "dielectric constant κ": {"bar": "missed, with an error in a change of 37% (45% among films), against a bar of 15% and 90% for predicting no change", "least_change_taken_as_resolved": "57%"}, "mean bond length": {"bar": "missed, with an error in a change of 2.7% among films, against a bar of 2% and 22% for predicting no change", "least_change_taken_as_resolved": "4%"}, "mean coordination number": {"bar": "missed, with an error in a change of 13% (15% among films), against a bar of 10% and 69% for predicting no change", "least_change_taken_as_resolved": "17%"}}}, "atoms_in_the_cell": {"In": 34, "O": 59, "Zn": 8}, "density_g_per_cm3": 6.776, "youngs_modulus_gpa": 109.465, "mean_coordination": 5.405, "mean_bond_length_angstrom": 2.141, "formation_energy_ev_per_atom": -1.752, "bulk_modulus_gpa": 127.907, "shear_modulus_gpa": 40.323, "failures": [], "structure_from_the_learned_potential": {"cubic_cell_side_angstrom": 10.98, "positions_angstrom": {"In": [[8.354, 7.257, 8.611], [1.283, 3.652, 10.15], [3.145, 9.662, 10.952], [8.919, 10.277, 8.045], [0.057, 10.945, 10.789], [0.303, 7.485, 9.993], [0.799, 0.021, 5.431], [0.545, 5.711, 7.252], [5.786, 6.488, 0.485], [5.625, 9.122, 8.76], [10.358, 3.128, 4.66], [10.479, 2.703, 1.668], [4.282, 8.736, 2.837], [10.089, 8.177, 5.339], [7.16, 1.242, 10.752], [5.339, 5.965, 3.883], [8.857, 4.467, 10.359], [0.623, 8.738, 2.507], [2.361, 0.942, 2.214], [8.218, 9.01, 0.379], [2.565, 6.267, 1.275], [6.428, 8.878, 5.5], [10.29, 5.884, 1.979], [1.75, 5.818, 4.242], [7.458, 3.47, 2.178], [6.199, 3.981, 8.662], [7.864, 5.373, 6.152], [6.968, 2.368, 5.312], [5.815, 0.581, 2.695], [4.344, 3.49, 0.494], [3.958, 0.323, 5.647], [3.133, 7.867, 6.525], [9.592, 2.327, 7.747], [9.045, 10.866, 3.108]], "O": [[5.906, 2.226, 1.225], [7.296, 10.64, 1.401], [5.961, 7.469, 2.454], [7.269, 4.921, 0.629], [4.621, 7.689, 5.062], [5.098, 1.721, 4.5], [10.645, 4.361, 0.397], [5.706, 1.996, 9.204], [2.499, 7.657, 3.025], [6.779, 7.895, 10.183], [4.128, 10.62, 1.739], [7.479, 8.74, 7.374], [2.702, 4.93, 7.474], [5.929, 3.751, 6.587], [4.947, 5.005, 9.996], [4.201, 10.54, 9.462], [9.848, 6.039, 9.4], [1.298, 9.574, 9.814], [10.056, 0.732, 9.1], [0.779, 4.366, 5.527], [7.166, 6.714, 4.801], [7.15, 5.717, 8.048], [1.261, 4.995, 2.445], [9.58, 6.602, 6.664], [3.075, 2.673, 10.045], [0.621, 7.329, 0.983], [5.307, 10.064, 4.121], [8.235, 9.179, 4.318], [7.24, 10.627, 9.4], [4.437, 5.271, 1.749], [9.905, 10.01, 1.338], [1.583, 10.217, 1.354], [8.038, 1.02, 6.833], [10.783, 9.836, 4.063], [1.358, 7.177, 5.718], [3.679, 4.849, 4.646], [0.26, 3.686, 8.294], [10.649, 1.503, 3.349], [2.41, 9.928, 6.511], [10.611, 7.112, 3.636], [2.073, 5.601, 10.326], [3.921, 7.84, 0.579], [8.736, 3.513, 5.928], [7.702, 1.481, 3.519], [3.262, 2.742, 2.15], [8.644, 2.396, 0.709], [9.421, 4.128, 2.96], [8.132, 3.12, 9.018], [6.31, 4.057, 3.79], [1.31, 7.405, 8.234], [9.509, 8.801, 9.619], [0.913, 1.774, 0.494], [2.402, 0.588, 4.258], [0.096, 1.784, 6.255], [3.31, 1.99, 6.991], [10.537, 9.696, 6.797], [8.699, 7.256, 1.486], [5.436, 10.394, 6.876], [4.27, 7.607, 8.219]], "Zn": [[1.617, 2.995, 6.931], [4.292, 3.285, 3.635], [7.87, 7.603, 3.147], [3.459, 5.968, 8.984], [4.013, 3.983, 6.435], [3.806, 1.374, 8.845], [1.158, 9.384, 7.925], [6.418, 0.796, 7.869]]}}, "structure_relaxed_by_dft": {"cubic_cell_side_angstrom": 10.959, "positions_angstrom": {"In": [[8.361, 7.242, 8.58], [1.276, 3.64, 10.123], [3.141, 9.651, 10.937], [8.896, 10.261, 8.025], [0.041, 10.933, 10.772], [0.319, 7.49, 9.973], [0.795, 0.028, 5.425], [0.52, 5.699, 7.265], [5.786, 6.471, 0.485], [5.618, 9.09, 8.733], [10.337, 3.126, 4.654], [10.477, 2.72, 1.671], [4.27, 8.723, 2.828], [10.071, 8.166, 5.336], [7.175, 1.263, 10.712], [5.334, 5.955, 3.871], [8.85, 4.471, 10.298], [0.605, 8.721, 2.503], [2.331, 0.95, 2.214], [8.183, 9.004, 0.365], [2.556, 6.244, 1.285], [6.42, 8.857, 5.483], [10.25, 5.873, 1.967], [1.744, 5.789, 4.25], [7.454, 3.463, 2.175], [6.181, 3.957, 8.655], [7.836, 5.357, 6.13], [6.959, 2.361, 5.305], [5.81, 0.588, 2.68], [4.337, 3.474, 0.485], [3.955, 0.317, 5.624], [3.107, 7.841, 6.506], [9.56, 2.323, 7.729], [9.029, 10.852, 3.099]], "O": [[5.909, 2.231, 1.214], [7.281, 10.632, 1.393], [5.958, 7.471, 2.441], [7.27, 4.903, 0.61], [4.607, 7.67, 5.046], [5.095, 1.723, 4.495], [10.619, 4.369, 0.391], [5.676, 1.985, 9.202], [2.486, 7.639, 3.03], [6.768, 7.864, 10.146], [4.119, 10.615, 1.725], [7.47, 8.717, 7.358], [2.675, 4.904, 7.473], [5.925, 3.751, 6.58], [4.939, 4.995, 9.98], [4.183, 10.499, 9.419], [9.882, 6.025, 9.341], [1.299, 9.574, 9.8], [10.03, 0.739, 9.086], [0.768, 4.36, 5.532], [7.155, 6.723, 4.795], [7.2, 5.658, 8.066], [1.238, 4.964, 2.451], [9.55, 6.593, 6.65], [3.066, 2.663, 10.01], [0.62, 7.306, 0.984], [5.293, 10.054, 4.111], [8.219, 9.188, 4.315], [7.23, 10.595, 9.395], [4.44, 5.262, 1.768], [9.877, 9.982, 1.333], [1.571, 10.192, 1.36], [8.002, 1.013, 6.818], [10.763, 9.824, 4.06], [1.316, 7.168, 5.704], [3.674, 4.841, 4.649], [0.231, 3.673, 8.286], [10.644, 1.499, 3.341], [2.413, 9.91, 6.484], [10.544, 7.102, 3.62], [2.073, 5.575, 10.322], [3.913, 7.814, 0.563], [8.722, 3.502, 5.937], [7.703, 1.492, 3.517], [3.26, 2.733, 2.136], [8.655, 2.374, 0.726], [9.393, 4.13, 2.971], [8.097, 3.059, 9.038], [6.319, 4.058, 3.801], [1.355, 7.394, 8.223], [9.499, 8.79, 9.599], [0.919, 1.774, 0.493], [2.394, 0.598, 4.249], [0.081, 1.779, 6.246], [3.303, 1.982, 6.959], [10.521, 9.683, 6.795], [8.665, 7.239, 1.453], [5.424, 10.359, 6.858], [4.291, 7.566, 8.171]], "Zn": [[1.609, 2.987, 6.923], [4.281, 3.281, 3.628], [7.866, 7.612, 3.133], [3.446, 5.966, 8.973], [4.003, 3.97, 6.433], [3.781, 1.355, 8.811], [1.173, 9.388, 7.917], [6.376, 0.787, 7.86]]}}, "run_times": ["melt and quench on the learned potential PET-MAD-S 1.6, 3 runs (101 atoms): 2,633 to 3,826 s each on 16 vCPUs (Intel Xeon).", "r²SCAN+rVV10 relaxation in VASP, 6 runs (101 atoms): 824 to 5,375 s each on 16 vCPUs (AMD EPYC, Intel Xeon).", "r²SCAN response to a field in VASP, 4 runs (101 atoms): 1,650 to 4,430 s each on 16 vCPUs (AMD EPYC, Intel Xeon).", "r²SCAN+rVV10 force constants in VASP, 4 runs (101 atoms): 1,445 to 3,856 s each on 16 vCPUs (AMD EPYC, Intel Xeon).", "r²SCAN+rVV10 elastic constants in VASP, 6 runs (101 atoms): 2,048 to 9,683 s each on 16 vCPUs (AMD EPYC, Intel Xeon).", "HSE06 levels in VASP, 4 runs (101 atoms): 253 to 459 s each on 16 vCPUs (AMD EPYC, Intel Xeon).", "r²SCAN optical spectrum in VASP, 4 runs (101 atoms): 1,315 to 1,979 s each on 16 vCPUs (AMD EPYC, Intel Xeon).", "melt and quench on the learned potential PET-MAD-S 1.6 (with VASP's single points, to correct its pressure), 3 runs (101 atoms): 2,570 to 6,043 s each on 16 vCPUs (AMD EPYC, Intel Xeon)."]}